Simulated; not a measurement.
{"what": "The passage of one Ag atom through graphene with a 21.8° tilt boundary of pentagons and heptagons.", "series": ["Metals through graphene with a 21.8° tilt boundary of pentagons and heptagons (the metal changes)", "Ag through openings in graphene (the opening changes)"], "method": "Plane-wave PAW DFT in our DFT code, with a smooth cutoff about 420 eV, Gaussian smearing of 0.05 eV, a dipole correction and a search for lower electronic states at each minimum and top. Structures, and every value that names no other method, are from r²SCAN+rVV10 on a shifted 2×2 k-mesh, at its own lattice constant. The values of HSE06+rVV10, rev-vdW-DF2, RPBE are single points at those structures, and not their own minima or saddles. HSE06's rVV10 has our DFT code's own fitted damping. RPBE has no dispersion. Each value under energies includes the change that r²SCAN+rVV10 gave on a shifted 4×4 k-mesh. The periodic cell is neutral, with one guest, and the sheet free-standing, with no substrate, metal film or field. Energies are static, with no zero-point or thermal terms, and with collinear spin and no spin–orbit coupling.", "search": "The learned potential PET-MAD-S 1.6 proposed the structures: it dropped the atom on up to ten spots of each face (or of one, where they're alike) and put it at 16 random places in the sheet, all within 2.3 Å of the defect's middle, and relaxed 15 ways through, of which 2 had their minima relaxed in DFT. The minima and tops given here were then relaxed in r²SCAN+rVV10, with every atom free and the cell fixed, the tops by a climbing elastic band. The atom was also dropped into the widest channel in r²SCAN+rVV10 itself. The path is the lowest over all those hops, which may be joined through copies by symmetry. Hops that looked far lower than the highest weren't climbed. No path was tried on which the atom stays behind in place of one of the sheet's, so a lower route may exist. The landings and the path were chosen on the coarser k-mesh. In choosing the deepest minimum, one more within 0.15 eV of the lowest was also compared on the finer one.", "lab_check": "The barriers are unchecked, as we found no measured one for a metal's passage through a known opening. Against related measurements, mostly on supported sheets or bulk crystals, r²SCAN+rVV10 missed two of our marks. Taking a top under the free atom's energy plus 0.3 eV as passable, it gave 4 of 5 reported outcomes (3 of them inferred with DFT's help), but not the only one that was blocked, Au at bilayer silica. For K on graphene it gave a binding 46% (0.46 eV) stronger, and a height just over 7% lower, than those on graphite, against marks of 25% and 7%. It met our marks on 6 bond lengths in graphene's holes (1.2% off on average; 4 are EXAFS fits of N-doped carbon powders) and on adatoms' sites and magnetism (5 of 6 right, but not Co's site).", "known_errors": "The search can miss a lower path or minimum. A second one, with other random starts and twice the effort, moved 5 of 58 random cases' barriers by over 0.1 eV: one down by 0.4 eV (53%), and four up by 8 to 14%. Another learned potential led DFT to a barrier over 0.1 eV lower in 2 of 27 (by 4 to 5%), and to such a deeper minimum in 1 of 28 (by 7% of its binding). Cells about twice as large moved 10 barriers by 0.05 eV on average (1.5% of their mean, but 45% of the smallest), and their binding energies by up to 7%, though the cases that depend most on the k-mesh weren't among them. In 4 cases VASP, on the same structures, differed by up to 0.02 eV in the barrier (at most 8%) and up to 0.13 eV in the binding energy (29% of that one).", "definitions": "A minimum counts if the guest has pulled none of the sheet's atoms from its place and lies within 3.1 Å of the defect's axis, or else only where no other was found. A landing is the lowest such one that an atom dropped from that side relaxed into, which can lie within the sheet, or at which the proposed paths stopped at over 0.5 Å from the middle on that side, if the way from there has the same top. A barrier is the path's top over that landing, so it leaves out the energy to get away again afterwards. The binding energy is the free atom's and the empty sheet's, less that of the deepest minimum that counts, which needn't lie on the path. A height is over the sheet's middle plane, as that lies about the atom. The solid metal is fcc Ag.", "empty_sheet": {"cell": "C96", "unstrained_lattice_constant_A": 2.455, "faces_are_alike": true, "widest_straight_channel_radius_to_the_nuclei_A": 1.54, "buckling_A": 0.11, "cell_moment_muB": {"r²SCAN+rVV10": 0.0, "HSE06+rVV10": 0.0, "rev-vdW-DF2": 0.0, "RPBE": 0.0}, "work_function_of_the_upper_face_eV": 4.41, "about": "The cell holds two opposed boundaries, 9.7 Å apart, and its sides were relaxed before the guest came."}, "free_atom_moment_muB": {"r²SCAN+rVV10": 1.0, "HSE06+rVV10": 1.0, "rev-vdW-DF2": 1.0, "RPBE": 1.0}, "energies": {"barrier_from_above_eV": {"r²SCAN+rVV10": 7.7, "HSE06+rVV10": 8.49, "rev-vdW-DF2": 7.43, "RPBE": 7.48}, "binding_energy_eV": {"r²SCAN+rVV10": 0.36, "HSE06+rVV10": 0.23, "rev-vdW-DF2": 0.28, "RPBE": -0.15}, "top_over_the_free_atom_eV": {"r²SCAN+rVV10": 7.34, "HSE06+rVV10": 8.26, "rev-vdW-DF2": 7.16, "RPBE": 7.63}, "deepest_minimum_over_the_solid_metal_eV": {"r²SCAN+rVV10": 2.8}, "top_over_the_solid_metal_eV": {"r²SCAN+rVV10": 10.5}, "deepest_minimum_over_an_adatom_on_the_perfect_sheet_eV": {"r²SCAN+rVV10": -0.09, "HSE06+rVV10": -0.05, "rev-vdW-DF2": -0.11, "RPBE": -0.09}, "top_over_an_adatom_on_the_perfect_sheet_eV": {"r²SCAN+rVV10": 7.61, "HSE06+rVV10": 8.44, "rev-vdW-DF2": 7.32, "RPBE": 7.38}}, "agreement": {"barrier_from_above": "The 4 functionals span 1.06 eV (14% of r²SCAN+rVV10's value), and agree on the sign.", "binding_energy": "The 4 functionals span 0.51 eV (142% of r²SCAN+rVV10's value), and differ in sign.", "top_over_the_free_atom": "The 4 functionals span 1.10 eV (15% of r²SCAN+rVV10's value), and agree on the sign."}, "rates": {"about": "log₁₀ of the passages a second of an atom at the upper landing, by Arrhenius's law with an assumed, and not calculated, attempt frequency of 10¹³ per second. It leaves out getting away on the far side, and the atom's leaving by easier ways.", "at_100_C": {"r²SCAN+rVV10": -91.0, "HSE06+rVV10": -101.7, "rev-vdW-DF2": -87.3, "RPBE": -88.0, "spread_in_decades": 14.3}, "at_400_C": {"r²SCAN+rVV10": -44.6, "HSE06+rVV10": -50.6, "rev-vdW-DF2": -42.6, "RPBE": -43.0, "spread_in_decades": 7.9}}, "landing_from_above": {"height_A": 2.47, "nearest_neighbours_A": {"C": [2.38]}, "guest_hirshfeld_moment_muB": 0.62, "guest_bader_charge_e": 0.16, "largest_move_of_a_sheet_atom_A": 0.33, "cell_moment_muB": {"r²SCAN+rVV10": 0.98, "HSE06+rVV10": 0.99, "rev-vdW-DF2": 0.88, "RPBE": 0.87}, "work_function_of_the_upper_face_eV": 4.26}, "top_of_the_path": {"height_A": -0.25, "nearest_neighbours_A": {"C": [1.96, 1.98, 2.03, 2.04, 2.18]}, "guest_hirshfeld_moment_muB": 0.07, "guest_bader_charge_e": 0.63, "sheet_bonds_opened": ["C–C from 1.44 to 2.74 Å", "C–C from 1.49 to 3.06 Å"], "largest_move_of_a_sheet_atom_A": 1.7, "cell_moment_muB": {"r²SCAN+rVV10": 1.0, "HSE06+rVV10": 1.0, "rev-vdW-DF2": 0.95, "RPBE": 0.98}, "work_function_of_the_upper_face_eV": 4.7, "energy_of_bending_the_sheet_alone_eV": 11.42}, "path": {"about": "From above to below, in r²SCAN+rVV10, without the finer mesh. Energies count from the landing from above, and the images' include the smearing's entropy.", "steps": [{"minimum_eV": 0.0, "height_A": 2.47, "nearest_neighbours_A": {"C": [2.38]}}, {"hop": "climbed", "top_eV": 7.71, "images_height_A": [2.47, 2.47, 2.28, 1.65, 0.76, -0.25, -2.32, -2.49, -2.47], "images_eV": [0.0, 0.05, 1.19, 5.76, 7.26, 7.71, 0.84, 0.05, 0.0], "images_cell_moment_muB": [1.0, 1.0, 1.0, 0.8, 0.9, 1.0, 1.0, 1.0, 1.0]}, {"minimum_eV": 0.0, "height_A": -2.47, "nearest_neighbours_A": {"C": [2.38]}}], "crosses_this_far_from_the_axis_A": 0.6, "higher_paths_tops_eV": [8.18]}, "structures": {"about": "Cartesian positions in Å, from r²SCAN+rVV10, of the guest and of 24 of the sheet's atoms about its way.", "cell": [[13.051, 0.0, 0.0], [0.0, 19.346, 0.0], [0.0, 0.0, 14.0]], "empty": ["C -3.27 2.38 0.04", "C -2.78 1.10 0.05", "C -1.43 0.72 0.05", "C 0.95 1.38 0.04", "C -0.44 1.71 0.04", "C 1.84 2.52 0.03", "C -0.92 3.08 0.02", "C 3.74 -1.10 0.05", "C 3.26 2.38 0.04", "C 3.26 -2.38 0.04", "C -2.31 -3.41 0.02", "C 2.89 0.00 0.06", "C 1.50 0.00 0.05", "C 3.74 1.10 0.05", "C 1.84 -2.52 0.03", "C -0.44 -1.71 0.04", "C 0.95 -1.38 0.04", "C -0.92 -3.08 0.02", "C 0.00 -4.16 0.01", "C 1.38 -3.87 0.01", "C -1.43 -0.72 0.05", "C -3.64 0.00 0.06", "C -2.78 -1.10 0.05", "C -3.27 -2.38 0.04"], "landing_from_above": ["Ag -1.27 -0.68 2.75", "C -3.27 2.38 0.14", "C -2.79 1.11 0.25", "C -1.43 0.73 0.28", "C 0.95 1.39 0.17", "C -0.44 1.72 0.17", "C 1.84 2.52 0.12", "C -0.92 3.08 0.09", "C 3.74 -1.11 0.19", "C 3.26 2.38 0.14", "C 3.26 -2.38 0.11", "C -2.31 -3.41 0.12", "C 2.89 0.00 0.21", "C 1.50 0.00 0.19", "C 3.74 1.11 0.20", "C 1.84 -2.52 0.09", "C -0.43 -1.72 0.20", "C 0.95 -1.39 0.15", "C -0.92 -3.09 0.12", "C 0.00 -4.16 0.03", "C 1.38 -3.87 0.03", "C -1.42 -0.72 0.38", "C -3.64 0.00 0.29", "C -2.79 -1.11 0.34", "C -3.27 -2.38 0.21"], "top_of_the_path": ["Ag -0.06 -0.56 0.20", "C -3.20 2.33 -0.37", "C -2.65 1.04 -0.16", "C -1.29 0.85 -0.47", "C 1.03 1.61 -0.84", "C -0.40 1.88 -0.79", "C 1.93 2.67 -0.86", "C -0.89 3.20 -0.78", "C 3.61 -1.07 0.23", "C 3.32 2.41 -0.69", "C 3.17 -2.34 0.67", "C -2.42 -3.51 1.00", "C 2.84 0.07 -0.26", "C 1.52 0.30 -0.58", "C 3.76 1.12 -0.44", "C 1.80 -2.67 1.11", "C -0.58 -2.07 1.69", "C 0.83 -1.78 1.55", "C -1.03 -3.34 1.27", "C -0.05 -4.33 1.02", "C 1.36 -4.02 1.00", "C -1.51 -0.99 1.55", "C -3.50 -0.01 0.37", "C -2.78 -1.11 1.01", "C -3.33 -2.40 0.93"]}, "run_times": ["relaxation with r²SCAN+rVV10 in our DFT code (2 atoms): 4 s on 8 vCPUs (AMD EPYC).", "starting structures, relaxed by the learned potential PET-MAD-S 1.6 (96 atoms): 95 s on 4 vCPUs (AMD EPYC).", "relaxation with r²SCAN+rVV10 in our DFT code (96 atoms): 37 s on 16 vCPUs (AMD EPYC).", "r²SCAN+rVV10 relaxations in our DFT code, with searches for lower electronic states, 7 runs (96 to 97 atoms): 43 to 948 s each on 16 vCPUs (AMD EPYC, Intel Xeon).", "a search for resting places and paths, by the learned potential PET-MAD-S 1.6 (97 atoms): 1,432 s on 8 vCPUs (AMD EPYC).", "r²SCAN+rVV10 climbing elastic band in our DFT code, with a search for lower electronic states at its top, 3 runs (97 atoms): 1,871 to 3,704 s each on 16 vCPUs (AMD EPYC).", "single points in our DFT code, with searches for lower electronic states, by r²SCAN+rVV10, rev-vdW-DF2, RPBE, 5 runs (1 to 97 atoms): 34 to 523 s each on 16 vCPUs (AMD EPYC, Intel Xeon Platinum 8488C).", "HSE06+rVV10 single point in our DFT code, started from r²SCAN+rVV10's, with searches for lower electronic states, 4 runs (1 to 97 atoms): 17 to 38 s each on one H200.", "single points in our DFT code, with searches for lower electronic states, by r²SCAN+rVV10 (96 atoms): 342 s on 16 vCPUs (AMD EPYC).", "r²SCAN+rVV10 relaxation of the solid metal in our DFT code (1 atoms): 7 s on 8 vCPUs (AMD EPYC)."]}